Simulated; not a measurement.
{"series": "Core levels after adsorption of the compounds MCl4 on Si₀.₅Ge₀.₅(100)-(2×1), with one H on each dimer atom", "what_changes": "the central atom M", "about": "These values are gathered from the members' own records, and the series may have further members that aren't given here. A pair of members is compared in the methods that have both. The methods disagree on it if two put it in opposite orders, each by more than any stated margin, and it's otherwise too close to tell if one is within that margin. Signs are counted likewise. A percentage is null where the mean size is within the margin. Agreement between methods doesn't show that they're right.", "quantities": [{"quantity": "shift of the named atom's line from the free molecule's, in eV", "methods_and_checks": ["Plane-wave PAW DFT in VASP 6.6.1, as the difference of total energies with and without a core hole, corrected on a surface for the hole's periodic images. Each functional takes the same structure, which r²SCAN+rVV10 in our DFT code relaxed, mostly from a learned potential's proposal. Each element's binding energies are tied to one measured line, so the functionals' agreement on their size shows little, and it's their changes between members that test them. The runs have a frozen core, and on our test molecules r²SCAN's 2p shifts of Al, Si, P and S were on average 6 to 7% larger than all-electron PySCF's, by up to 0.6 eV, and some metals' were off by as large a share or more. A small shift whose initial- and final-state parts nearly cancel can be off by a larger one. A member with unlike atoms of an element gives the sort that its note names. Unless the quantity names an element, that atom can be of another element from one member to the next, as the one that binds comes first. Outside metals each face has its own zero, its vacuum level, so a change of binding energy between faces includes that of their potentials, and spectra wouldn't show it as it stands. Members can differ in their site and coverage, and their own records have the known errors."], "members": [{"member": "ZrCl4", "note": "3d5/2 of Zr in ZrCl4, bonded to 4 Cl and H; counted from free ZrCl4's Zr bonded to 4 Cl; its own record has a doubt; its sort is unchecked against measurements. Its energy was slow to settle, probably as electrons drifted into a level that the hole pulls down, so every functional's value may include some or all of that transfer. Its values, but for PBEsol's, are from a second start, which stops sooner, with less transfer of electrons, and where a transfer is real the first may be the better.", "HSE06": -2.04, "PBEsol": -2.1}, {"member": "HfCl4", "note": "4f7/2 of Hf in HfCl4, bonded to 4 Cl and H; counted from free HfCl4's Hf bonded to 4 Cl; its own record has a doubt; its sort is unchecked against measurements. Its energy was slow to settle, probably as electrons drifted into a level that the hole pulls down, so every functional's value may include some or all of that transfer.", "HSE06": -1.92, "PBEsol": -1.98}]}, {"quantity": "Cl 2p3/2 binding energy from the clean face's vacuum level, in eV", "methods_and_checks": ["Plane-wave PAW DFT in VASP 6.6.1, as the difference of total energies with and without a core hole, corrected on a surface for the hole's periodic images. Each functional takes the same structure, which r²SCAN+rVV10 in our DFT code relaxed, mostly from a learned potential's proposal. Each element's binding energies are tied to one measured line, so the functionals' agreement on their size shows little, and it's their changes between members that test them. The runs have a frozen core, and on our test molecules r²SCAN's 2p shifts of Al, Si, P and S were on average 6 to 7% larger than all-electron PySCF's, by up to 0.6 eV, and some metals' were off by as large a share or more. A small shift whose initial- and final-state parts nearly cancel can be off by a larger one. A member with unlike atoms of an element gives the sort that its note names. Unless the quantity names an element, that atom can be of another element from one member to the next, as the one that binds comes first. Outside metals each face has its own zero, its vacuum level, so a change of binding energy between faces includes that of their potentials, and spectra wouldn't show it as it stands. Members can differ in their site and coverage, and their own records have the known errors."], "members": [{"member": "ZrCl4", "note": "2p3/2 of Cl in ZrCl4, bonded to Zr; its sort is unchecked against measurements", "r²SCAN": 204.2, "HSE06": 204.22, "PBEsol": 204.17}, {"member": "HfCl4", "note": "2p3/2 of Cl in HfCl4, bonded to Hf; its sort is unchecked against measurements", "r²SCAN": 204.3, "HSE06": 204.32, "PBEsol": 204.28}], "agreement": {"margin": 0.1, "all methods": {"on_each_member's_sign": {"agree": 2, "disagree": 0}, "on_each_pair's_order": {"agree": 0, "disagree": 0, "too_close_to_tell": 1}}, "HSE06 against r²SCAN": {"on_each_member's_sign": {"agree": 2, "disagree": 0}, "on_each_pair's_order": {"agree": 0, "disagree": 0, "too_close_to_tell": 1}, "mean_difference": 0.02, "mean_absolute_difference_as_percent_of_the_mean_size": 0.0, "mean_absolute_difference_in_changes_between_members_as_percent_of_their_mean_size": 0.0}, "PBEsol against r²SCAN": {"on_each_member's_sign": {"agree": 2, "disagree": 0}, "on_each_pair's_order": {"agree": 0, "disagree": 0, "too_close_to_tell": 1}, "mean_difference": -0.025, "mean_absolute_difference_as_percent_of_the_mean_size": 0.0, "mean_absolute_difference_in_changes_between_members_as_percent_of_their_mean_size": 10.0}}}]}